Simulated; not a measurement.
{"formula": "C6H12F6N2OSi", "space_group": "P2_1", "property": "electric field gradients and quadrupole couplings", "method": {"name": "r²SCAN+rVV10", "program": "dft", "known_error": "In our tests on 74 crystals, 83 quadrupole couplings of various elements lay typically 10% from the measured ones, and within 25% four times in five, though small ones can be far off."}, "notes": ["The gradients are for atoms at rest. Vzz is the tensor's principal value of largest size. A coupling is the size of eQVzz/h, for the isotope's tabulated quadrupole moment Q (Stone, IAEA, INDC(NDS)-0833, 2021). A site's number counts its element's sites in the structure's order.", "Our tests had no ²H, and no ¹⁴N in a molecule. Where water or a CH₃, NH₃ or NH₄ group turns, a measured coupling is an average, and can be far smaller.", "The remaining notes are on the crystal's structure and ground state.", "In a crystal of molecules, the gap in r²SCAN+rVV10 was typically 35 to 45% narrower than by G₀W₀ in our tests."], "values": {"sites": {"N1": {"Vzz_1e21_V_per_m2": 2.84, "asymmetry": 0.18, "Vzz_axis": "towards a neighbouring C", "isotope": "14N", "quadrupole_coupling_size_MHz": 1.4, "highest_NQR_line_MHz": 1.11}, "N2": {"Vzz_1e21_V_per_m2": 2.98, "asymmetry": 0.63, "Vzz_axis": "towards a neighbouring C", "isotope": "14N", "quadrupole_coupling_size_MHz": 1.47, "highest_NQR_line_MHz": 1.33}, "H1": {"Vzz_1e21_V_per_m2": 2.73, "asymmetry": 0.05, "isotope": "2H", "quadrupole_coupling_size_MHz": 0.189, "highest_NQR_line_MHz": 0.144}, "H2": {"Vzz_1e21_V_per_m2": 2.64, "asymmetry": 0.05, "isotope": "2H", "quadrupole_coupling_size_MHz": 0.182, "highest_NQR_line_MHz": 0.139}, "H3": {"Vzz_1e21_V_per_m2": 2.8, "asymmetry": 0.03, "isotope": "2H", "quadrupole_coupling_size_MHz": 0.193, "highest_NQR_line_MHz": 0.146}, "H4": {"Vzz_1e21_V_per_m2": 2.56, "asymmetry": 0.06, "isotope": "2H", "quadrupole_coupling_size_MHz": 0.177, "highest_NQR_line_MHz": 0.136}, "H5": {"Vzz_1e21_V_per_m2": 2.81, "asymmetry": 0.07, "isotope": "2H", "quadrupole_coupling_size_MHz": 0.194, "highest_NQR_line_MHz": 0.149}, "H6": {"Vzz_1e21_V_per_m2": 2.98, "asymmetry": 0.01, "isotope": "2H", "quadrupole_coupling_size_MHz": 0.206, "highest_NQR_line_MHz": 0.155}, "H7": {"Vzz_1e21_V_per_m2": 1.93, "asymmetry": 0.1, "isotope": "2H", "quadrupole_coupling_size_MHz": 0.133, "highest_NQR_line_MHz": 0.103}, "H8": {"Vzz_1e21_V_per_m2": 2.86, "asymmetry": 0.04, "isotope": "2H", "quadrupole_coupling_size_MHz": 0.198, "highest_NQR_line_MHz": 0.15}, "H9": {"Vzz_1e21_V_per_m2": 2.81, "asymmetry": 0.08, "isotope": "2H", "quadrupole_coupling_size_MHz": 0.194, "highest_NQR_line_MHz": 0.149}, "H10": {"Vzz_1e21_V_per_m2": 3.82, "asymmetry": 0.11, "isotope": "2H", "quadrupole_coupling_size_MHz": 0.264, "highest_NQR_line_MHz": 0.205}, "H11": {"Vzz_1e21_V_per_m2": 2.82, "asymmetry": 0.08, "isotope": "2H", "quadrupole_coupling_size_MHz": 0.195, "highest_NQR_line_MHz": 0.15}, "H12": {"Vzz_1e21_V_per_m2": 3.86, "asymmetry": 0.11, "isotope": "2H", "quadrupole_coupling_size_MHz": 0.267, "highest_NQR_line_MHz": 0.207}, "Si": {"Vzz_1e21_V_per_m2": -0.91, "asymmetry": 0.27}, "C1": {"Vzz_1e21_V_per_m2": 3.14, "asymmetry": 0.22}, "C2": {"Vzz_1e21_V_per_m2": -3.11, "asymmetry": 0.41}, "C3": {"Vzz_1e21_V_per_m2": -3.02, "asymmetry": 0.46}, "C4": {"Vzz_1e21_V_per_m2": 3.06, "asymmetry": 0.03}, "C5": {"Vzz_1e21_V_per_m2": 2.77, "asymmetry": 0.2}, "C6": {"Vzz_1e21_V_per_m2": 2.51, "asymmetry": 0.11}, "O": {"Vzz_1e21_V_per_m2": -13.9, "asymmetry": 0.79, "isotope": "17O", "quadrupole_coupling_size_MHz": 8.6, "highest_NQR_line_MHz": 2.35}, "F1": {"Vzz_1e21_V_per_m2": 11.0, "asymmetry": 0.18}, "F2": {"Vzz_1e21_V_per_m2": 10.7, "asymmetry": 0.35}, "F3": {"Vzz_1e21_V_per_m2": 10.5, "asymmetry": 0.33}, "F4": {"Vzz_1e21_V_per_m2": 10.9, "asymmetry": 0.17}, "F5": {"Vzz_1e21_V_per_m2": 12.0, "asymmetry": 0.08}, "F6": {"Vzz_1e21_V_per_m2": 11.6, "asymmetry": 0.03}}}, "structure": {"cell": {"a": 8.856, "b": 5.75, "c": 10.318, "beta": 112.02}, "sites": [["N", "2a", 0.201, 0, 0.0959], ["N", "2a", 0.2528, 0.7848, 0.6201], ["H", "2a", 0.149, 0.9306, -0.0032], ["H", "2a", 0.1725, 0.7066, 0.5303], ["H", "2a", 0.1492, 0.916, 0.1576], ["H", "2a", 0.1679, 0.1736, 0.0914], ["H", "2a", 0.1571, 0.4008, 0.7103], ["H", "2a", 0.1819, 0.8668, 0.6655], ["H", "2a", 0.3224, 0.9081, 0.5904], ["H", "2a", 0.334, 0.1058, 0.8691], ["H", "2a", 0.3638, 0.6502, 0.0407], ["H", "2a", 0.3619, 0.1719, 0.4646], ["H", "2a", 0.4201, 0.2944, 0.2636], ["H", "2a", 0.4625, 0.6441, 0.421], ["Si", "2a", 0.0813, 0.5096, 0.2569], ["C", "2a", 0.288, 0.4199, 0.7494], ["C", "2a", 0.3584, 0.6116, 0.7137], ["C", "2a", 0.3772, 0.9734, 0.1485], ["C", "2a", 0.3883, 0.2548, 0.8391], ["C", "2a", 0.4432, 0.7794, 0.1096], ["C", "2a", 0.4743, 0.1433, 0.2356], ["O", "2a", 0.4357, 0.0634, 0.5302], ["F", "2a", 0.0195, 0.2478, 0.8263], ["F", "2a", 0.0232, 0.5598, 0.3942], ["F", "2a", 0.0923, 0.8494, 0.8203], ["F", "2a", 0.1353, 0.4586, 0.1171], ["F", "2a", 0.1815, 0.2683, 0.3345], ["F", "2a", 0.249, 0.6748, 0.3335]], "relaxed_in": "r²SCAN+rVV10", "starting_structure": "a measured one from the Crystallography Open Database"}, "ground_state": {"method": "r²SCAN+rVV10", "program": "dft", "energy_above_hull_meV_per_atom": 108, "magnetic_order": "none"}, "notes_on_the_results": {"notes": ["By Löwdin's projections, N1's p orbital along the axis of Vzz holds 1.26 electrons, and the two across it 1.42 each on average; N2's p orbital along the axis of Vzz holds 1.26 electrons, and the two across it 1.42 each on average. These counts move charge from anions to cations, so they compare only between sites with like neighbours, and to about 0.03 electron. In our tests an imbalance of under 0.2 electron followed the gradient poorly.", "The remaining notes are on the crystal's structure and ground state.", "Its volume ends 6% smaller than in the measured structure from which it began. The calculation leaves out thermal and zero-point expansion."]}, "run_times": {"this_property": ["r²SCAN+rVV10 single point with electric field gradients (56 atoms, 96 k-points): 25 s on 16 vCPUs (AMD EPYC).", "r²SCAN+rVV10 single point (56 atoms, 96 k-points): 46 s on 16 vCPUs (AMD EPYC).", "Together these used 19 vCPU-minutes."]}}